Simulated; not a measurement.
{"material": "amorphous C₉₅Si₅ at 3.284 g/cm³", "nominal_atomic_percent": {"C": 95.0, "Si": 5.0}, "how_its_cells_were_made": "Learned potentials (NEPs) cooled 6 melts of about 100 atoms (starting temperature 5400 to 6400 K) at 54 to 750 K/ps, at the stated density. Of several coolings of each, the amorphous one of lowest energy was annealed by the learned potential PET-MAD. The amorphous ones were 5 from NEP89. VASP, in r²SCAN+rVV10 without spin, then relaxed each glass's atoms at 0 K. Springs hindered gas molecules from forming while it was hot. The density is an input. So fast a quench leaves far more dangling bonds than a real film has, and the composition may really crystallise or unmix.", "remarks": ["Some of these results are doubtful; see the notes after them."], "cell": "Number 4 of 5. One cell's values scatter about the glass's.", "atoms_in_the_cell": {"C": 95, "Si": 5}, "structure": {"method": "A learned potential's quench, last relaxed in r²SCAN+rVV10 by our DFT code.", "cubic_cell_side_angstrom": 8.653, "positions_angstrom": {"C": [[2.0, 6.08, 8.56], [5.35, 5.15, 7.38], [7.99, 4.24, 1.32], [4.42, 5.17, 1.95], [3.81, 4.9, 7.12], [5.04, 7.6, 3.94], [6.14, 7.62, 8.31], [4.41, 1.51, 5.63], [1.59, 8.31, 7.89], [2.81, 7.19, 4.06], [5.02, 3.99, 4.93], [5.7, 8.27, 2.85], [2.38, 4.98, 3.52], [5.19, 0.99, 2.58], [0.88, 5.28, 3.2], [0.64, 0.01, 1.54], [4.86, 8.47, 1.61], [5.91, 5.56, 1.37], [4.55, 3.8, 2.35], [4.26, 3.04, 5.67], [1.59, 0.98, 2.25], [2.63, 2.88, 0.51], [8.38, 1.39, 5.9], [0.67, 4.84, 1.76], [7.49, 5.82, 5.47], [3.86, 1.46, 3.06], [3.53, 0.93, 4.47], [3.38, 1.66, 0.63], [7.72, 7.1, 3.58], [2.13, 0.79, 7.03], [6.03, 1.39, 5.6], [5.7, 3.37, 0.41], [7.07, 7.82, 2.36], [6.82, 6.91, 1.01], [0.83, 6.15, 0.91], [7.97, 8.2, 4.7], [1.2, 0.73, 5.83], [4.43, 1.17, 8.32], [2.96, 0.84, 1.83], [8.44, 0.66, 3.73], [5.43, 6.29, 4.23], [0.51, 0.25, 0.12], [6.37, 3.68, 4.54], [1.14, 7.21, 1.95], [0.82, 7.24, 6.86], [5.68, 6.64, 7.18], [6.88, 5.98, 4.14], [6.78, 4.48, 2.18], [0.41, 3.01, 3.93], [6.63, 1.11, 0.39], [3.1, 5.8, 4.72], [2.0, 1.3, 4.68], [6.04, 4.75, 0.04], [8.08, 6.35, 0.22], [0.72, 7.95, 5.48], [3.66, 2.96, 3.01], [7.26, 8.24, 7.38], [7.83, 0.69, 8.17], [3.78, 0.78, 6.89], [7.87, 1.87, 7.23], [7.05, 6.44, 6.59], [1.84, 3.52, 6.14], [5.45, 0.12, 0.32], [6.64, 2.24, 4.28], [7.66, 4.92, 0.01], [8.0, 0.38, 2.27], [4.56, 5.35, 4.66], [7.34, 1.6, 1.62], [8.57, 2.84, 8.11], [7.13, 4.61, 3.62], [8.63, 5.03, 5.38], [1.42, 7.65, 4.19], [1.3, 0.52, 3.63], [3.84, 8.12, 4.44], [6.43, 2.27, 6.87], [5.84, 3.31, 1.93], [3.39, 8.07, 1.47], [2.97, 6.01, 6.32], [3.29, 3.74, 6.39], [2.71, 7.07, 2.36], [3.17, 5.7, 2.35], [6.25, 2.04, 2.59], [1.74, 2.83, 4.65], [8.12, 1.96, 4.44], [5.76, 2.17, 8.26], [1.63, 5.98, 7.03], [8.3, 4.19, 7.53], [0.83, 4.7, 6.54], [2.59, 3.52, 3.63], [8.62, 4.42, 4.04], [0.56, 6.77, 3.27], [7.18, 0.25, 5.82], [2.79, 7.49, 8.56], [8.1, 7.01, 7.44], [8.26, 2.75, 1.02]], "Si": [[3.96, 7.52, 6.91], [1.2, 2.87, 1.96], [3.16, 4.63, 0.25], [1.66, 2.42, 7.69], [6.71, 4.07, 6.43]]}}, "density": {"method": "It's an input.", "g_per_cm3": 3.28}, "pressure": {"method": "The static pressure at that density, in r²SCAN+rVV10 by our DFT code.", "known_error": "It was within 1.5 GPa of VASP's in 19 films. It depends on the quench, and isn't a prediction of a deposited film's stress.", "gpa": 6.5}, "thermal_conductivity": {"method": "Calculated by the harmonic theory of Allen and Feldman, in r²SCAN+rVV10 without spin, by our plane-wave PAW DFT code. That relaxed the cell's atoms again at its volume, to 0.003 eV/Å, and found its force constants by perturbation theory, at 500 eV and the k-point (¼, ¼, ¼). They were interpolated to 4×4×4 wavevectors. The long-ranged forces of the Born charges are left out in this cell, where the filled and empty levels at that k-point, which may be a defect's, lie within 0.5 eV, and the levels there are smeared by 0.05 eV. A mode's diffusivity sums its couplings to the others by the heat flux, and we gave that sum's delta function a Gaussian's standard deviation of 2.9 meV, which is four spacings of the lower half of the modes. The modes have Bose–Einstein statistics, and the structure is frozen at every temperature. Anharmonicity, the long free paths of sound waves, any electrons' heat and a film's interfaces are left out.", "known_error": "It failed its check, and can read far too low. For 17 films of silicon nitride, silicon and carbon at room temperature, it gave a median 0.7 of the measured value, and 0.4 to 1.0 for eight in ten. It told them apart no better than one constant does. Hydrogenated silicon came out at a third of the measured value, and a bulk diamond-like carbon at under a tenth. Three carbon films read 0.8 to 1.5 at room temperature, and 0.4 to 0.9 at 100 K.", "cautions": ["Some of these results are doubtful; see the notes after them."], "at_300_k_w_per_m_k": 2.09, "along_x_y_and_z_at_300_k_w_per_m_k": [2.13, 2.25, 1.88], "by_temperature_w_per_m_k": {"100 K": 0.426, "150 K": 0.846, "200 K": 1.29, "250 K": 1.72, "300 K": 2.09, "400 K": 2.66, "500 K": 3.04, "600 K": 3.3}, "notes_on_the_results": {"cautions": ["In this cell, halving or doubling the Gaussian changes the value at 300 K by 14%.", "In this cell, halving or doubling the Gaussian changes the value at 100 K by 42%."]}}, "notes_on_the_results": {"remarks": ["1 of the 6 melts ended with crystallites or stacked layers, and is left out."]}, "run_times": ["r²SCAN+rVV10 relaxation, perturbation theory and Allen–Feldman sums in our DFT code (100 atoms): 270 s on 16 vCPUs (AMD EPYC)."]}